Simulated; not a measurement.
{"formula": "ZrPdAl", "space_group": "P-62m", "property": "plasma frequency and Fermi velocity", "method": {"name": "r²SCAN", "program": "The DFT code and BoltzTraP2 26.3.1", "known_error": "In our tests on 28 metals, its plasma frequencies missed the measured ones by 13% in the median and were mostly too high, most of all in the magnets Fe and FeSn, at 1.7 and 2.6 times the measured."}, "notes": ["BoltzTraP2 interpolated the bands from 120 irreducible k-points. The sums over the Fermi surface are at 300 K, without spin–orbit coupling. The plasma frequency is Drude's, unscreened. All electrons are taken to have one mean free path λ, which isn't calculated. Correlations that make electrons heavier are left out."], "caution": "Some of these results are doubtful; see the notes after them.", "values": {"plasma_frequency_eV": 2.79, "rms_fermi_velocity_1e5_m_per_s": 4.22, "resistivity_times_mean_free_path_1e-16_ohm_m2": 27.1, "lowest_plasma_frequency_eV": 1.1, "highest_plasma_frequency_eV": 4.57, "resistivity_times_mean_free_path_along_best_axis_1e-16_ohm_m2": 10.2, "resistivity_times_mean_free_path_along_worst_axis_1e-16_ohm_m2": 160}, "structure": {"cell": {"a": 7.175, "c": 3.572}, "sites": [["Zr", "3f", 0.4045, 0, 0], ["Pd", "1a", 0, 0, 0], ["Pd", "2d", "1/3", "2/3", 0.5], ["Al", "3g", 0.7443, 0, 0.5]], "relaxed_in": "r²SCAN", "starting_structure": "a calculated one from the Alexandria database"}, "ground_state": {"method": "r²SCAN", "program": "dft", "energy_above_hull_meV_per_atom": 0, "magnetic_order": "none"}, "notes_on_the_results": {"notes": ["The plasma frequency is 1.10 eV in the ab plane and 4.57 along c, with a root mean square of 2.79. On their own k-mesh, these sums have 0.30 states per eV and atom at the Fermi level.", "The resistivity times λ is 160 × 10⁻¹⁶ Ω m² in the ab plane and 10.2 along c, with a harmonic mean of 27.1.", "Its free electrons move almost only along one direction. Such a metal often opens a gap by a Peierls distortion, which needs a larger cell or less symmetry than the relaxation allows."]}, "run_times": {"this_property": ["r²SCAN single point with band energies, 2 runs (9 atoms, 396 k-points): 22 s (bands at 56 k-points) and 27 s (bands at 120 k-points) on 4 vCPUs (AMD EPYC).", "r²SCAN single point with band energies (9 atoms, 396 k-points, bands at 320 k-points): 20 s on 16 vCPUs (AMD EPYC).", "BoltzTraP2, band interpolation and Boltzmann transport, 2 runs (9 atoms, 5 bands): 3 s (56 irreducible k-points) and 3 s (120 irreducible k-points) on 4 vCPUs (Intel Xeon).", "Together these used 9.0 vCPU-minutes."]}}